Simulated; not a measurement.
{"formula": "Cu2CdSiTe2Se2", "space_group": "Fmm2", "property": "point defect", "of": {"defect": "Ni on Cu's site"}, "method": {"name": "HSE06 supercell at one k-point, with the atoms held where r²SCAN+rVV10 left them after a search in PBEsol, and corrected for its size", "program": "VASP 6.6.1, with our DFT code for the band gap and the permittivities, and pydefect 0.10.1 for the correction", "known_error": "Twelve levels of V to Ni in five semiconductors, none an oxide or halide, lay 0.2 eV too near the valence band on average and up to 0.75."}, "notes": ["Charges from +3 to −1 were calculated, in a supercell of 48 atoms whose images lie 11.0 Å apart. There, at one mean-value k-point, away from Γ, VASP relaxed 21 defect structures with PBEsol, and then, with r²SCAN+rVV10, the best at each charge that the defect held. A relaxation stops, often at its first step in the second functional, once it is predicted to gain under 4 meV more in the first or 8 meV in the second, and that gain is counted. One that runs out of steps may have up to 50 meV left. The size correction (after Kumagai and Oba) uses a static permittivity of 11.5 to 12.5 by axis.", "Where Ni has a partly filled d or f shell, its levels are less sure, since its structures and spins come from semilocal functionals, and a hybrid too can misplace such a shell.", "Only the nearest neighbours are listed, so longer bonds may be left out.", "The remaining notes are on the crystal's structure and ground state.", "r²SCAN+rVV10 puts Cu's and Ag's filled d levels too high, so such a compound's gap is typically 0.6 to 1.1 eV too narrow, and can close."], "values": {"host_band_gap_eV": 1.18, "stable_charges": [1, 0], "transition_levels": [{"charges": "+1/0", "above_valence_band_eV": 0.25, "below_conduction_band_eV": 0.93}]}, "structure": {"cell": {"a": 8.347, "b": 8.419, "c": 11.27}, "sites": [["Cu", "8b", 0.25, 0.25, 0], ["Cd", "4a", 0, 0, 0.2271], ["Si", "4a", 0, 0, 0.7296], ["Te", "8c", 0, 0.2308, 0.8715], ["Se", "8d", 0.2215, 0, 0.6047]], "relaxed_in": "r²SCAN+rVV10", "starting_structure": "a calculated one from the Open Quantum Materials Database"}, "ground_state": {"method": "r²SCAN+rVV10", "program": "our DFT code", "energy_above_hull_meV_per_atom": 32, "magnetic_order": "none"}, "notes_on_the_results": {"notes": ["VASP then ran HSE06 on four of the defect's structures and on the perfect cell, with the atoms held. Those are the states that were stable in r²SCAN or might become so, with any other spin that lay lowest in PBEsol but that neither of the two could hold, and the hybrid hasn't tested any other charge. The valence-band top is the perfect cell's highest level, moved by r²SCAN's step from its k-point to the true top, and the gap of 1.2 eV is HSE06's by our DFT code. These values leave out spin–orbit coupling, which narrows the ground state's gap by 0.09 eV.", "As the Fermi level rises through the gap, the defect's charge goes from +1 to 0. (+1/0) lies 0.25 eV above the valence-band top and 0.93 eV below the conduction-band bottom. No negative state was found to be stable in the gap.", "Counting from the valence-band top, the study from r²SCAN+rVV10's energies, in the same gap, has (+1/0) at 0.49 eV.", "At a charge of +1, with two unpaired electrons and 79% of the atoms' spin on one Ni, it has 2 Se at 2.39 Å and 2 Te at 2.56 Å, where Cu had 2 Se at 2.42 Å and 2 Te at 2.55 Å. At a charge of 0, with one unpaired electron and 93% of the atoms' spin on one Ni, it has 2 Se at 2.36 to 2.39 Å and 2 Te at 2.51 to 2.53 Å, where Cu had 2 Se at 2.42 Å and 2 Te at 2.55 Å.", "In HSE06 some of the charge is in a band at a charge of +3, so that state is left out."]}, "run_times": {"this_property": ["Our DFT code, r²SCAN single point, 2 runs (8 atoms): 12 s (4×4×4 k-mesh) and 23 s (200 k-points) on 4 vCPUs (AMD EPYC).", "Our DFT code, r²SCAN single point with band energies, 4 runs (8 atoms): from 16 s (5×5×5 k-mesh, bands at 4 k-points) to 46 s (128 k-points, bands at 110 k-points) on 4 vCPUs (AMD EPYC), summing to 99 s.", "Our DFT code, HSE06 single point with band energies (8 atoms, 75 k-points, bands at 1 k-point): 63 s on 16 vCPUs (AMD EPYC).", "Our DFT code, r²SCAN DFPT Γ-point phonons, permittivity and Born charges with their ground state (8 atoms, 200 k-points, further k-points of its own for the field's response): 97 s on 16 vCPUs (AMD EPYC).", "pydefect, finite-size charge corrections, 25 runs: 1 to 3 s each on 4 vCPUs (AMD EPYC), summing to 51 s.", "Its runs, timed or not, include those on the perfect crystal, and the semilocal search for the defect's structures."]}}